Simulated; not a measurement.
{"formula": "Ca2Ti6O11N2", "space_group": "Cm", "property": "elastic stiffness", "method": {"name": "r²SCAN, from the stresses under strains of about 1% with the atoms relaxed, at 0 K", "program": "dft", "known_error": "In our tests of r²SCAN on semiconductors and insulators without moments, the bulk modulus was typically 6% from the measured one (167 crystals), and the shear modulus 4%, mostly too high (57)."}, "notes": ["The constants are the independent ones, in Voigt's notation, with x along a and y in the plane of a and b.", "The first three moduli are a polycrystal's, as Hill's means of Reuss's and Voigt's bounds, and they give the sound speeds and the Debye temperature. The hydrostatic bulk modulus is a single crystal's, in the limit of zero pressure. The minimum conductivity is Cahill's estimate of what vibrations alone would carry in the same solid fully disordered, at high temperature, and isn't the crystal's.", "An elastically stable crystal can still have unstable vibrations.", "The remaining notes are on the crystal's structure and ground state.", "The gap in r²SCAN is typically 20 to 30% too narrow, by our tests."], "caution": "The crystal's structure or ground state is in some doubt; see the notes after the results.", "structure": {"cell": {"a": 14.661, "b": 3.775, "c": 9.388, "beta": 100.9}, "sites": [["Ca", "2a", 0, 0, 0], ["Ca", "2a", 0.0892, 0, 0.5492], ["Ti", "2a", 0.3126, 0, 0.0706], ["Ti", "2a", 0.3659, 0, 0.4014], ["Ti", "2a", 0.4115, 0, 0.7241], ["Ti", "2a", 0.66, 0, 0.8961], ["Ti", "2a", 0.6923, 0, 0.2547], ["Ti", "2a", 0.7743, 0, 0.5946], ["O", "2a", 0.1782, 0, 0.9318], ["O", "2a", 0.232, 0, 0.2485], ["O", "2a", 0.3848, 0, 0.939], ["O", "2a", 0.4098, 0, 0.2272], ["O", "2a", 0.4727, 0, 0.5437], ["O", "2a", 0.5361, 0, 0.8368], ["O", "2a", 0.5957, 0, 0.1082], ["O", "2a", 0.6475, 0, 0.4215], ["O", "2a", 0.6784, 0, 0.7071], ["O", "2a", 0.7762, 0, 0.0663], ["O", "2a", 0.8329, 0, 0.3979], ["N", "2a", 0.2917, 0, 0.5701], ["N", "2a", 0.8865, 0, 0.7345]], "relaxed_in": "r²SCAN", "starting_structure": "a calculated one from the Alexandria database"}, "values": {"bulk_modulus_GPa": 135, "shear_modulus_GPa": 56.9, "young_modulus_GPa": 150, "poisson_ratio": 0.32, "elastically_stable": true, "elastic_constants_GPa": {"C11": 163, "C12": 103, "C13": 77.6, "C22": 290, "C23": 102, "C33": 257, "C44": 76.7, "C55": 48.0, "C66": 39.2, "C15": 2.9, "C25": 1.6, "C35": 24.0, "C46": 15.4}, "density_g_per_cm3": 3.72, "hydrostatic_bulk_modulus_GPa": 129, "bulk_modulus_bounds_GPa": [129, 142], "shear_modulus_bounds_GPa": [52.6, 61.3], "universal_anisotropy_index": 0.93, "bulk_over_shear_modulus": 2.38, "young_moduli_along_x_y_z_GPa": [119, 212, 197], "linear_compressibilities_along_x_y_z_per_TPa": [4.38, 1.11, 2.26], "longitudinal_sound_speed_km_per_s": 7.54, "transverse_sound_speed_km_per_s": 3.91, "mean_sound_speed_km_per_s": 4.38, "debye_temperature_K": 567, "minimum_lattice_thermal_conductivity_W_per_m_K": 1.6}, "ground_state": {"method": "r²SCAN", "program": "dft", "energy_above_hull_meV_per_atom": 69, "magnetic_order": "none"}, "notes_on_the_results": {"notes": ["The remaining notes are on the crystal's structure and ground state.", "Learned potentials relaxed some other structures of this formula and put them higher, and DFT didn't calculate them, so one may still be lower."]}, "run_times": {"this_property": ["r²SCAN relaxation in a fixed cell for the elastic constants, 9 runs (21 atoms, 80 k-points): from 30 s to 50 s (both of those: 7 steps) on 16 vCPUs (AMD EPYC), summing to 5.5 min."]}}